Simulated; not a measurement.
{"formula": "GeSi2O6", "space_group": "C2/c", "property": "point defect", "of": {"defect": "Al on Ge's site"}, "method": {"name": "HSE06 supercell at one k-point, with the atoms held where r²SCAN left them after a search in PBEsol, and corrected for its size", "program": "VASP 6.6.1, with our DFT code for the band gap and the permittivities, and pydefect 0.10.1 for the correction", "known_error": "Only two deep acceptors' levels were checked, which were 0.06 and 0.13 eV deeper than measured; it binds localised holes less deeply than our study in r²SCAN, by up to 2 eV in the widest gaps."}, "notes": ["Charges from +1 to −1 were calculated, in a supercell of 72 atoms whose images lie 10.5 Å apart. There, at one mean-value k-point, away from Γ, VASP relaxed eight defect structures with PBEsol, and then, with r²SCAN, the best at each charge that the defect held. A relaxation stops, often at its first step in the second functional, once it is predicted to gain under 4 meV more in the first or 8 meV in the second, and that gain is counted. One that runs out of steps may have up to 50 meV left. The size correction (after Kumagai and Oba) uses a static permittivity of 3.7 to 5.1 by axis.", "Only the nearest neighbours are listed, so longer bonds may be left out.", "The remaining notes are on the crystal's structure and ground state.", "The gap in r²SCAN is typically 20 to 30% too narrow, by our tests."], "caution": "Some of these results are doubtful; see the notes after them.", "structure": {"cell": {"a": 10.458, "b": 10.718, "c": 5.202, "beta": 120.38}, "sites": [["Ge", "4e", 0, 0.2088, 0.25], ["Si", "8f", 0.2117, 0.4201, 0.2928], ["O", "8f", 0.1145, 0.1161, 0.5543], ["O", "8f", 0.1092, 0.297, 0.1539], ["O", "8f", 0.1745, 0.4807, 0.5319]], "relaxed_in": "r²SCAN", "starting_structure": "a calculated one from the Alexandria database"}, "values": {"host_band_gap_eV": 6.63, "stable_charges": [0, -1], "further_charges_may_be_stable": true, "transition_levels": [{"charges": "0/-1", "above_valence_band_eV": 1.39, "below_conduction_band_eV": 5.24}]}, "ground_state": {"method": "r²SCAN", "program": "our DFT code", "energy_above_hull_meV_per_atom": 42, "magnetic_order": "none"}, "notes_on_the_results": {"notes": ["VASP then ran HSE06 on two of the defect's structures and on the perfect cell, with the atoms held. Those are the states that were stable in r²SCAN or might become so, and the hybrid hasn't tested any other charge. The valence-band top is the perfect cell's highest level, moved by r²SCAN's step from its k-point to the true top, and the gap of 6.6 eV is HSE06's by our DFT code.", "As the Fermi level rises through the gap, the defect's charge goes from 0 to −1. (0/−1) lies 1.39 eV above the valence-band top and 5.24 eV below the conduction-band bottom. No positive state was found to be stable in the gap (but no starting structure put a second hole into the first one's distortion).", "Counting from the valence-band top, the study from r²SCAN's energies, in the same gap, has (0/−1) at 2.50 eV. That study's energy at a charge of 0 isn't plain r²SCAN's, whose self-interaction tends to spread a carrier. The trapped hole's energy is taken from its orbital, as calculated in the same structure without that carrier.", "At a charge of −1, it has 4 O at 1.74 Å, where Ge had 4 O at 1.74 Å. At a charge of 0, with one unpaired electron and 87% of the atoms' spin on two O, it has 4 O at 1.70 to 1.81 Å, where Ge had 4 O at 1.74 Å.", "With self-interaction taken out, the study in r²SCAN traps a hole 2.50 eV from the valence-band top, at a charge of 0. Methods can differ by half an eV or more on such a carrier, even on one structure.", "At a charge of +1 at least one starting structure didn't settle, or rearranged the whole cell, and is left out.", "HSE06 often makes so wide a gap too narrow, by a few tenths of an eV or, in the widest, by over 2 eV, so levels may lie further from one edge or both than is given, and one just inside the true gap may be missed.", "The remaining notes are on the crystal's structure and ground state.", "The crystal's relaxation moved far from the starting structure."]}, "run_times": {"this_property": ["Our DFT code, r²SCAN single point (18 atoms, 45 k-points): 8 s on 4 vCPUs (Intel Xeon 6975P-C).", "Our DFT code, HSE06 single point (18 atoms, 24 k-points): 36 s on 16 vCPUs (AMD EPYC).", "Our DFT code, r²SCAN single point with band energies (18 atoms, 90 k-points, bands at 4 k-points): 16 s on 4 vCPUs (AMD EPYC).", "Our DFT code, r²SCAN DFPT Γ-point phonons, permittivity and Born charges with their ground state (18 atoms, 45 k-points, further k-points of its own for the field's response): 29 s on 16 vCPUs (AMD EPYC).", "pydefect, finite-size charge corrections, 17 runs: 2 to 5 s each on 4 vCPUs (Intel Xeon), summing to 39 s.", "Its runs, timed or not, include those on the perfect crystal, and the semilocal search for the defect's structures."]}}